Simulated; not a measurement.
{"formula": "Ho2Zn(SO4)2(TeO3)2", "space_group": "P-1", "property": "surface energy and band edges", "of": {"face": "(0 1 0)", "termination": "O, with O at 0.22 Å and OTe at 1.19 Å beneath it as cut"}, "method": {"name": "r²SCAN on a slab, with HSE06 for the band edges that are marked so", "program": "our DFT code", "known_error": "In our tests on ten faces, ionisation energies were on average 0.4 eV off in HSE06 and 0.8 in r²SCAN, and up to 1.1 and 1.7 too low (MgO), and seven faces' affinities 0.3 and 0.4 eV off on average, and up to 0.9 and 1.2; the surface energy is untested."}, "notes": ["The cut breaks 5.0 Ho–O (2.30 Å) bonds per nm², for the two new faces together.", "The band edges leave out the 4f levels of Ho, which may really lie in the gap and set the ionisation energy or the affinity.", "The slab is bare and stoichiometric. A learned potential (PET-OMat) chose its cut and starting positions, from which r²SCAN relaxed it, with its middle held. A reconstruction may have been missed.", "The values leave out spin–orbit coupling.", "The remaining notes are on the crystal's structure and ground state.", "Ho is calculated as trivalent, with its 4f electrons held in the core, so their moment and levels are left out. Its PAW file is pslibrary's, regenerated with an added f projector that was set by agreement with VASP.", "The gap in r²SCAN is usually too narrow, but the 4f levels that are left out, above all Pr's and Tb's, can really lie inside a wide gap, and make the real one narrower still.", "The ground state's values with spin–orbit coupling are our DFT code's without it, plus the changes that VASP finds in r²SCAN, since our DFT code can't add it with our PAW files that hold 4f electrons in the core."], "values": {"surface_energy_J_per_m2": 0.37, "ionisation_energy_eV": 7.52, "electron_affinity_eV": 2.93, "ionisation_energy_hse06_eV": 8.45, "electron_affinity_hse06_eV": 2.62, "gap_at_face_eV": 4.59, "tensile_surface_stress_averaged_over_directions_N_per_m": 0.3, "outer_atoms_move_out_from_slab_middle_A": {"O": -0.14}}, "structure": {"cell": {"a": 5.232, "b": 7.776, "c": 8.055, "alpha": 64.27, "beta": 73.24, "gamma": 85.44}, "sites": [["Ho", "2i", 0.0775, 0.2518, 0.5177], ["Zn", "1a", 0, 0, 0], ["Te", "2i", 0.4847, 0.7255, 0.1625], ["S", "2i", 0.2408, 0.7538, 0.7483], ["O", "2i", 0.1092, 0.5913, 0.751], ["O", "2i", 0.1336, 0.77, 0.9304], ["O", "2i", 0.1785, 0.9249, 0.5865], ["O", "2i", 0.2479, 0.5593, 0.3958], ["O", "2i", 0.2487, 0.923, 0.1686], ["O", "2i", 0.2783, 0.1943, 0.7459], ["O", "2i", 0.4686, 0.2672, 0.2871]], "relaxed_in": "r²SCAN", "starting_structure": "a calculated one from the Materials Project", "slab": {"atoms": 63, "thickness_A": 21.0, "surface_cell": {"a": 5.23, "b": 8.05, "gamma": 106.8}}}, "ground_state": {"method": "r²SCAN", "program": "our DFT code", "energy_above_hull_meV_per_atom": 0, "magnetic_order_without_4f_moments": "none"}, "run_times": {"this_property": ["The learned potential PET-OMat, first guess at the structure, which DFT may not use (21 atoms): 10 s on 4 vCPUs (AMD EPYC).", "The learned potential PET-OMat, screening and relaxations of candidate slabs, 4 runs: from 3.8 min (at most 128 atoms, 1 face) to 12 min (at most 128 atoms, 14 faces) on 16 vCPUs, summing to 24 min.", "Our DFT code, r²SCAN relaxation in a fixed cell, 8 runs (cell with vacuum): from 31 s (42 atoms, 8 k-points, 7 steps) to 1.7 min (126 atoms, 6 k-points, 8 steps) on 16 vCPUs (AMD EPYC), summing to 6.9 min.", "Our DFT code, r²SCAN single point, 13 runs: from 11 s (42 atoms, 6 k-points, cell with vacuum) to 68 s (126 atoms, 6 k-points, cell with vacuum) on 16 vCPUs (AMD EPYC), summing to 5.5 min.", "Our DFT code, r²SCAN single point, 3 runs (21 atoms, 48 k-points): 16 to 18 s each on 4 vCPUs (AMD EPYC), summing to 51 s.", "Our DFT code, r²SCAN single point with band energies, 4 runs (cell with vacuum): from 52 s (63 atoms, 12 k-points, bands at 29 k-points) to 2.0 min (126 atoms, 6 k-points, bands at 17 k-points) on 16 vCPUs (AMD EPYC), summing to 4.8 min.", "Our DFT code, r²SCAN single point with band energies, 2 runs (21 atoms, bands at 1 k-point): 12 s (24 k-points) and 13 s (36 k-points) on 4 vCPUs (AMD EPYC).", "Our DFT code, HSE06 single point with band energies (21 atoms, 24 k-points, bands at 3 k-points): 2.2 min on 16 vCPUs (AMD EPYC).", "Our DFT code, HSE06 single point, 3 runs (42 atoms, 6 k-points, cell with vacuum): 7.3 to 13 min each on 16 vCPUs (AMD EPYC), summing to 29 min.", "Our DFT code, HSE06 single point (84 atoms, 4 k-points, cell with vacuum): 2.4 h on 32 vCPUs (AMD EPYC).", "Together these used 95 vCPU-hours.", "These runs were for 4 cuts of its faces together."]}}